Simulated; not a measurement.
{"formula": "NiSi3P4", "space_group": "I-42m", "property": "relaxed structure and formation energy", "method": {"name": "r²SCAN", "program": "dft", "known_error": "On compounds other than oxides and halides in our tests, it missed measured formation enthalpies by 0.06 eV per atom and volumes by 1.6% on average. Its competing phases and elements may have used one too. Put on one zero, their energies agreed within 0.13 meV per atom in nine of ten, but about one magnetic run in fifty ended in another state."}, "notes": ["A learned potential took the relaxation's first steps, and DFT finished it. No distortion of lower symmetry was looked for, except any that an order of spins or orbitals brings, so the crystal may be unstable against one.", "The hull is built from a list of measured and predicted phases of these elements, in the same method. Most of those were relaxed by a learned potential and then loosely by DFT, which in a few left the potential's cell as it was.", "In our tests the cohesive energies of 22 transition metals missed by 0.4 eV per atom on average, and a compound carries its elements' errors in proportion.", "A label such as Si1 counts that element's sites, in the structure's order.", "The formation energy is relative to ferromagnetic fcc Ni, diamond Si and black P (measured enthalpies usually start from red P or else from white P, which lies higher).", "Our list of phases has no other structure of this formula, so none was compared."], "caution": "Some of these results are doubtful; see the notes after them.", "values": {"formation_energy_eV_per_atom": -0.297, "energy_above_hull_meV_per_atom": 0, "cohesive_energy_eV_per_atom": 4.32, "band_gap_eV": 0.44, "gap_is_direct": false, "least_direct_gap_eV": 0.63, "density_g_per_cm3": 3.2, "volume_Å3_per_atom": 17.32, "magnetic_order": "none", "dimensions_of_bonding": 3, "is_polar": false, "nearest_neighbours_Å": {"Ni–P": 2.15, "Si–P": 2.26}, "neighbours": {"Ni": "4 P at 2.15 Å [NiP₄ tetrahedron]", "Si1": "4 P at 2.26 Å [SiP₄ tetrahedron, angles 107 to 114°]", "Si2": "4 P at 2.28 Å [SiP₄ tetrahedron]", "P": "1 Ni at 2.15 Å and 3 Si (1 at 2.26 and 2 at 2.28 Å)"}, "shortest_distances_of_other_pairs_Å": {"Ni–Si": 3.66, "Si–Si": 3.66}, "lowest_mixture_of_other_formulas": [{"formula": "NiSi2P3", "space_group": "Imm2", "share_of_atoms": 0.75, "formation_energy_eV_per_atom": -0.318, "structure_is_from": "the Materials Project"}, {"formula": "SiP", "space_group": "Cmc2_1", "share_of_atoms": 0.25, "formation_energy_eV_per_atom": -0.182, "structure_is_from": "the Materials Project"}], "energy_above_that_mixture_meV_per_atom": -14}, "measured": ["Measured at an unlisted temperature: a = 5.160 Å and c = 10.350 Å (Izvestiya Akademii Nauk SSSR, Neorganicheskie Materialy 27, 1311, 1991; COD 1535789). The relaxed volume is 0.6% larger. In the measured cell, the relaxed fractional coordinates put every atom within 0.02 Å of its measured place.", "Measured: volume 17.22 Å³/atom (diffraction)."], "structure": {"cell": {"a": 5.17, "c": 10.368}, "sites": [["Ni", "2a", 0, 0, 0], ["Si", "2b", 0, 0, 0.5], ["Si", "4d", 0, 0.5, 0.25], ["P", "8i", 0.2412, 0.2412, 0.1186]], "relaxed_in": "r²SCAN", "before_relaxation": {"source": "a measured one from the Crystallography Open Database", "space_group": "I-42m", "cell": {"a": 5.16, "c": 10.35}, "sites": [["Ni", "2a", 0, 0, 0], ["Si", "2b", 0, 0, 0.5], ["Si", "4d", 0, 0.5, 0.25], ["P", "8i", 0.2428, 0.2428, 0.1186]]}}, "notes_on_the_results": {"notes": ["With a gap as narrow as this crystal's, r²SCAN can put the wrong valley lowest, as it does in Ge.", "Through its 4 P, Ni shares corners with 12 Si. Through its 4 P, each Si shares corners with 4 Ni and 8 Si (Si–P–Si 107 to 108°).", "The relaxed crystal is itself among the listed phases, one from the Materials Project, and the Materials Project or the COD lists a sample in its space group.", "No moments survive from a start with parallel spins.", "The band gap is indirect, from Γ to the zone-boundary point k = (0, 0, 1). The least direct gap lies at Γ. Here k is in the reciprocal axes of the conventional cell.", "In r²SCAN, a gap as narrow as this crystal's is often half the real one, or less."]}, "run_times": {"relaxation_and_ground_state": ["r²SCAN single point, 3 runs (8 atoms): from 6 s (245 k-points) to 15 s (75 k-points, spin-polarised) on 4 vCPUs, summing to 28 s.", "r²SCAN relaxation (8 atoms, 128 k-points, 5 steps): 16 s on 4 vCPUs (Intel Xeon Platinum 8488C).", "r²SCAN single point with band energies, 2 runs (8 atoms, 144 k-points): 5 s (bands at 6 k-points) and 13 s (bands at 100 k-points) on 4 vCPUs.", "Together these used 4.1 vCPU-minutes."]}}